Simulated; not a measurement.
{"formula": "In2Ru2O7", "space_group": "Fd-3m", "property": "band gap", "method": {"name": "HSE06, without phonons or spin–orbit coupling", "program": "dft", "known_error": "In our one test on a magnet of a 4d or 5d metal HSE06's gap was about 2 eV wider than the measured one, and in 44 magnetic insulators of 3d metals it missed by 0.7 eV on average."}, "notes": ["HSE06 with spin–orbit coupling isn't set up here for magnets.", "Spin–orbit coupling, which is left out, may change this gap.", "The remaining notes are on the crystal's structure and ground state.", "r²SCAN can choose the wrong magnetic order, or give one to a crystal that really has none."], "caution": "Some of these results are doubtful; see the notes after them.", "values": {"band_gap_eV": 1.59, "gap_type": "indirect", "valence_top_at": "X", "conduction_bottom_at": "Γ", "least_direct_gap_eV": 1.91, "least_direct_gap_at": "X", "band_gap_with_spin_orbit_eV": null}, "structure": {"origin_choice": 2, "cell": {"a": 9.99}, "sites": [["In", "16c", 0, 0, 0], ["Ru", "16d", 0.5, 0.5, 0.5], ["O", "8a", 0.125, 0.125, 0.125], ["O", "48f", 0.412, 0.125, 0.125]], "relaxed_in": "r²SCAN", "starting_structure": "a calculated one from the Alexandria database"}, "ground_state": {"method": "r²SCAN", "program": "dft", "energy_above_hull_meV_per_atom": 49, "band_gap_eV": 0.24, "magnetic_order": "antiferromagnetic", "kind_of_order_is_decided_in_this_method": false}, "notes_on_the_results": {"notes": ["HSE06 can hold up moments and open a false gap in a compound of a 4d or 5d metal that is really a metal, as many ruthenates and molybdates are.", "The remaining notes are on the crystal's structure and ground state.", "The magnetic order is undecided, since the states that were compared may fill their orbitals differently.", "In its magnetic order, a distortion shifts atoms by up to 0.02 Å, which is averaged out in the structure that is given.", "The ground state leaves out spin–orbit coupling, which is strong on Ru, and can change or remove the moments, and with them the order and any gap."]}, "run_times": {"this_property": ["HSE06 single point with band energies (22 atoms, 3×3×3 k-mesh, bands at 5 k-points, spin-polarised): 79 s on 16 vCPUs (AMD EPYC)."]}}